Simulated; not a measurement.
{"material": "amorphous Si₅₆Al₂₆Zr₁₈ oxynitride with 48% N", "family": "silicate glasses and oxynitrides", "design": {"base": "Si", "second": "Zr", "second_percent": 18, "third": "Al", "third_percent": 26, "fourth": null, "fourth_percent": 0, "nitrogen": 48}, "nominal_atomic_percent": {"Al": 10.37, "N": 28.86, "O": 31.27, "Si": 22.33, "Zr": 7.18}, "method": "One cell of this glass, which learned potentials quenched from the melt and DFT then relaxed. One cell's values scatter about the glass's. Springs kept the hot anions from pairing. So fast a quench leaves more disorder than a real glass has, and the composition may really crystallise or unmix. VASP then calculated the cells in r²SCAN+rVV10 at one k-point, without spin. A cell counts as relaxed if no force is over 0.15 eV/Å. A learned potential proposes how the ions follow a strain or a field, and directions in which it slides are pinned. That can leave one cell's modulus a fifth too high. The moduli are Voigt's averages, an upper bound. Neighbours are counted within 1.32 times the cation's usual distance to its three nearest anions, and their means are over the cations. The mean bond length averages each kind of bond's median. The formation energy is from the elements' crystals and molecules, whose runs had their own cutoff and k-meshes, with no correction. The electrons' responses are plain r²SCAN's. The spectrum is of independent electrons on a finer mesh, with the empty bands raised by HSE06's shift. Tauc's line is fitted where α is 30,000 to 200,000 per cm, and no gap is given where it ends well below the cells' lowest transitions. The index is at 633 nm, from ε∞ in a finite field, with that spectrum's dispersion.", "check_against_measurements": {"summary": "Against measurements on dense films and bulk glasses of oxides and oxynitrides, this method's mean error, and its root-mean-square error in a change, were: density 1% low and 5% (45 cases); Young's modulus 18% low and 21% (29 cases); index 1% high and 3% (34 cases); dielectric constant κ 3% low and 37% (76 cases); Tauc gap 13% low and 23% (31 cases, and 1 with no value). Over amorphous materials of all sorts, they were 1% high and 2% for 50 bond lengths, and 1% high and 13% for 53 coordination numbers. No formation energy or thermal conductivity was compared.", "properties": {"density": {"bar": "met", "least_change_taken_as_resolved": "12%"}, "Young's modulus": {"bar": "missed, with an error in a change of 21% (23% among films), against a bar of 11% and 64% for predicting no change", "least_change_taken_as_resolved": "26%"}, "refractive index": {"bar": "missed, with an error in a change of 4.1% among films, against a bar of 3.5% and 19% for predicting no change", "least_change_taken_as_resolved": "7%"}, "dielectric constant κ": {"bar": "missed, with an error in a change of 37% (45% among films), against a bar of 15% and 90% for predicting no change", "least_change_taken_as_resolved": "45%"}, "Tauc gap": {"bar": "missed, with an error in a change of 23%, against a bar of 9% and 39% for predicting no change", "least_change_taken_as_resolved": "26%"}, "mean bond length": {"bar": "missed, with an error in a change of 2.7% among films, against a bar of 2% and 22% for predicting no change", "least_change_taken_as_resolved": "4%"}, "mean coordination number": {"bar": "missed, with an error in a change of 13% (15% among films), against a bar of 10% and 69% for predicting no change", "least_change_taken_as_resolved": "17%"}}}, "atoms_in_the_cell": {"Al": 10, "N": 28, "O": 31, "Si": 22, "Zr": 7}, "density_g_per_cm3": 3.454, "youngs_modulus_gpa": 164.001, "mean_coordination": 4.436, "mean_bond_length_angstrom": 1.855, "formation_energy_ev_per_atom": -2.156, "static_dielectric_constant": 9.89, "refractive_index": 1.959, "tauc_gap_ev": 3.78, "bulk_modulus_gpa": 112.527, "shear_modulus_gpa": 65.23, "electronic_dielectric_constant": 3.712, "hse06_gap_between_levels_at_gamma_ev": 3.616, "failures": [], "structure_from_the_learned_potential": {"cubic_cell_side_angstrom": 10.529, "positions_angstrom": {"Al": [[4.352, 10.369, 6.838], [8.307, 10.498, 9.425], [4.591, 9.701, 1.16], [1.52, 9.441, 0.651], [0.367, 6.005, 6.491], [8.128, 4.345, 5.503], [7.265, 7.574, 1.934], [9.306, 2.245, 10.439], [2.154, 3.693, 7.856], [9.785, 5.335, 1.657]], "N": [[4.931, 7.576, 9.12], [4.248, 1.884, 9.684], [6.248, 5.986, 2.073], [2.629, 3.167, 0.803], [3.911, 4.243, 8.464], [9.245, 1.087, 3.264], [0.869, 9.945, 2.396], [5.012, 1.79, 6.996], [4.326, 2.838, 4.238], [8.105, 0.954, 0.533], [1.824, 0.442, 10.237], [7.839, 8.549, 9.425], [2.562, 7.978, 4.113], [9.001, 3.77, 9.342], [6.803, 4.399, 4.12], [3.569, 6.019, 0.464], [10.38, 8.715, 0.241], [2.521, 3.228, 6.138], [3.713, 5.354, 3.853], [0.392, 4.881, 0.225], [8.898, 6.917, 1.19], [8.308, 9.141, 2.367], [1.678, 1.825, 3.429], [0.799, 9.98, 7.761], [3.162, 8.599, 0.766], [4.051, 0.948, 1.386], [5.825, 8.29, 1.111], [6.293, 3.219, 9.382]], "O": [[9.598, 6.522, 8.995], [6.387, 7.062, 6.448], [3.833, 10.292, 5.136], [0.966, 7.579, 6.838], [3.266, 9.252, 7.478], [9.132, 5.84, 6.185], [5.868, 3.452, 1.582], [8.465, 4.223, 1.926], [1.379, 2.281, 8.482], [0.696, 4.449, 2.606], [9.863, 0.901, 6.023], [6.463, 0.738, 2.439], [9.854, 0.945, 9.289], [6.02, 9.967, 6.699], [9.362, 3.235, 4.943], [8.992, 8.948, 6.682], [0.123, 7.597, 3.009], [3.495, 6.607, 6.375], [0.742, 4.893, 7.919], [2.12, 7.613, 9.077], [7.054, 5.661, 8.494], [4.226, 9.639, 2.915], [0.481, 9.437, 5.017], [7.424, 1.353, 5.397], [7.531, 0.903, 8.155], [5.042, 4.369, 6.06], [7.53, 3.654, 6.983], [5.136, 7.716, 4.201], [5.676, 10.144, 10.055], [0.112, 2.239, 1.228], [1.39, 5.627, 5.09]], "Si": [[8.972, 1.664, 4.892], [10.272, 9.904, 6.388], [0.906, 0.785, 8.855], [2.995, 1.562, 0.195], [8.014, 0.305, 2.22], [9.203, 7.655, 10.159], [4.159, 2.93, 5.965], [4.911, 2.788, 8.495], [5.13, 4.436, 4.386], [1.096, 3.683, 1.174], [1.837, 8.576, 7.777], [1.065, 8.766, 3.698], [2.849, 6.457, 4.914], [6.718, 0.89, 6.784], [7.513, 4.061, 8.548], [9.767, 8.43, 1.858], [4.055, 8.865, 4.304], [6.938, 4.483, 2.396], [6.103, 8.535, 9.96], [3.427, 7.457, 10.067], [0.35, 1.092, 2.663], [10.211, 4.943, 9.248]], "Zr": [[8.041, 7.299, 7.316], [2.068, 3.753, 4.185], [5.028, 6.135, 7.582], [6.004, 1.597, 0.495], [4.356, 4.242, 0.178], [3.644, 1.091, 3.356], [4.448, 6.953, 2.203]]}}, "structure_relaxed_by_dft": {"cubic_cell_side_angstrom": 10.509, "positions_angstrom": {"Al": [[4.355, 10.346, 6.826], [8.272, 10.471, 9.423], [4.568, 9.678, 1.13], [1.513, 9.413, 0.628], [0.36, 5.983, 6.465], [8.114, 4.361, 5.498], [7.264, 7.575, 1.921], [9.288, 2.24, 10.417], [2.134, 3.678, 7.829], [9.795, 5.354, 1.678]], "N": [[4.923, 7.585, 9.077], [4.251, 1.877, 9.679], [6.249, 6.001, 2.088], [2.64, 3.162, 0.807], [3.886, 4.218, 8.446], [9.228, 1.103, 3.273], [0.781, 9.878, 2.37], [5.012, 1.771, 6.981], [4.332, 2.857, 4.227], [8.089, 0.951, 0.561], [1.823, 0.438, 10.213], [7.828, 8.535, 9.399], [2.537, 7.964, 4.116], [8.989, 3.761, 9.329], [6.797, 4.401, 4.129], [3.608, 6.016, 0.454], [10.37, 8.694, 0.207], [2.511, 3.192, 6.12], [3.709, 5.348, 3.842], [0.406, 4.886, 0.231], [8.88, 6.916, 1.175], [8.289, 9.137, 2.359], [1.718, 1.772, 3.386], [0.795, 9.953, 7.746], [3.143, 8.571, 0.747], [4.046, 0.93, 1.376], [5.812, 8.278, 1.096], [6.272, 3.24, 9.382]], "O": [[9.578, 6.505, 8.964], [6.386, 6.964, 6.411], [3.849, 10.284, 5.117], [0.937, 7.566, 6.804], [3.253, 9.23, 7.438], [9.11, 5.84, 6.157], [5.881, 3.45, 1.597], [8.471, 4.247, 1.953], [1.355, 2.288, 8.484], [0.713, 4.432, 2.611], [9.864, 0.927, 6.033], [6.429, 0.739, 2.472], [9.821, 0.929, 9.275], [6.025, 9.926, 6.689], [9.362, 3.253, 4.955], [8.947, 8.955, 6.658], [0.1, 7.549, 3.003], [3.464, 6.585, 6.37], [0.734, 4.884, 7.892], [2.129, 7.556, 9.023], [7.041, 5.678, 8.525], [4.184, 9.58, 2.881], [0.453, 9.429, 4.998], [7.42, 1.356, 5.397], [7.507, 0.913, 8.159], [5.025, 4.365, 6.063], [7.507, 3.684, 6.979], [5.111, 7.702, 4.234], [5.684, 10.136, 10.025], [0.117, 2.229, 1.216], [1.382, 5.595, 5.07]], "Si": [[8.97, 1.68, 4.896], [10.243, 9.895, 6.38], [0.893, 0.781, 8.839], [2.988, 1.558, 0.194], [7.987, 0.311, 2.248], [9.185, 7.637, 10.135], [4.154, 2.915, 5.957], [4.904, 2.775, 8.484], [5.126, 4.449, 4.389], [1.106, 3.677, 1.165], [1.826, 8.546, 7.744], [1.034, 8.725, 3.698], [2.834, 6.434, 4.896], [6.713, 0.88, 6.78], [7.497, 4.075, 8.551], [9.767, 8.457, 1.847], [4.029, 8.848, 4.297], [6.94, 4.502, 2.411], [6.095, 8.52, 9.925], [3.429, 7.445, 10.026], [0.347, 1.081, 2.653], [10.2, 4.935, 9.236]], "Zr": [[8.023, 7.29, 7.3], [2.063, 3.713, 4.168], [5.002, 6.112, 7.566], [6.001, 1.597, 0.508], [4.367, 4.234, 0.182], [3.712, 1.089, 3.347], [4.447, 6.968, 2.191]]}}, "run_times": ["melt and quench on the learned potential PET-MAD-S 1.6 (with VASP's single points, to correct its pressure), 6 runs (98 to 103 atoms): 5,332 to 8,030 s each on 4 vCPUs (AMD EPYC).", "r²SCAN+rVV10 relaxation in VASP, 6 runs (98 to 103 atoms): 193 to 439 s each on 16 vCPUs (Intel Xeon).", "r²SCAN response to a field in VASP, 4 runs (98 to 103 atoms): 731 to 1,106 s each on 16 vCPUs (AMD EPYC, Intel Xeon).", "r²SCAN+rVV10 force constants in VASP, 4 runs (98 to 103 atoms): 301 to 651 s each on 16 vCPUs (AMD EPYC).", "r²SCAN+rVV10 elastic constants in VASP, 5 runs (98 to 103 atoms): 411 to 846 s each on 16 vCPUs (Intel Xeon).", "HSE06 levels in VASP, 4 runs (98 to 103 atoms): 87 to 151 s each on 16 vCPUs (AMD EPYC, Intel Xeon).", "r²SCAN optical spectrum in VASP, 4 runs (98 to 103 atoms): 357 to 809 s each on 16 vCPUs (AMD EPYC, Intel Xeon).", "r²SCAN+rVV10 elastic constants in VASP, with no result: 752 s on 16 vCPUs (Intel Xeon)."]}